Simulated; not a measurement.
{"formula": "Sr2Mg2Ga", "space_group": "C2/c", "property": "relaxed structure and formation energy", "method": {"name": "r²SCAN", "program": "dft", "known_error": "On alloys and other crystals with few anions or none in our tests, it missed measured formation enthalpies by 0.05 eV per atom and volumes by 1.5% on average. Its competing phases and elements may have used any of our builds. Put on one zero, their energies agreed within 0.13 meV per atom in nine of ten, but about one magnetic run in fifty ended in another state."}, "notes": ["A learned potential took the relaxation's first steps, and DFT finished it. No distortion of lower symmetry was looked for, except any that an order of spins or orbitals brings, so the crystal may be unstable against one.", "The hull is built from a list of measured and predicted phases of these elements, in the same method. Most of those were relaxed by a learned potential and then loosely by DFT, which in a few left the potential's cell as it was.", "The states at the Fermi level are averaged over about 0.1 eV.", "The formation energy is relative to fcc Sr (ferromagnetic in r²SCAN, unlike the real metal; the moments lower that metal by about 8 meV per Sr atom), hcp Mg and α-Ga.", "Our list of phases has no other structure of this formula, so none was compared."], "values": {"formation_energy_eV_per_atom": -0.207, "energy_above_hull_meV_per_atom": 64, "cohesive_energy_eV_per_atom": 2.18, "band_gap_eV": 0.0, "states_at_fermi_level_per_eV_per_atom": 0.57, "unenhanced_sommerfeld_coefficient_mJ_per_K2_per_mol_of_atoms": 1.34, "density_g_per_cm3": 3.15, "volume_Å3_per_atom": 30.97, "magnetic_order": "none", "dimensions_of_bonding": 3, "is_polar": false, "nearest_neighbours_Å": {"Mg–Ga": 2.88, "Sr–Ga": 3.4}, "neighbours": {"Sr": "3 Ga (1 at 3.40, 1 at 3.56 and 1 at 3.72 Å), 5 Mg at 3.47 to 3.64 Å and 6 Sr at 3.90 to 4.20 Å", "Mg": "2 Ga at 2.88 and 2.94 Å, 2 Mg at 2.94 and 3.12 Å and 5 Sr at 3.47 to 3.64 Å", "Ga": "4 Mg (2 at 2.88 and 2 at 2.94 Å) and 6 Sr (2 at 3.40, 2 at 3.56 and 2 at 3.72 Å)"}, "lowest_mixture_of_other_formulas": [{"formula": "SrMg2", "space_group": "P6_3/mmc", "share_of_atoms": 0.533, "formation_energy_eV_per_atom": -0.111, "structure_is_from": "the Materials Project"}, {"formula": "Sr8Ga7", "space_group": "P2_13", "share_of_atoms": 0.333, "formation_energy_eV_per_atom": -0.481, "structure_is_from": "the Materials Project"}, {"formula": "SrMgGa", "space_group": "P4/nmm", "share_of_atoms": 0.133, "formation_energy_eV_per_atom": -0.382, "structure_is_from": "Alexandria"}], "energy_above_that_mixture_meV_per_atom": 64}, "structure": {"cell": {"a": 11.448, "b": 7.233, "c": 7.972, "beta": 110.19}, "sites": [["Sr", "8f", 0.1678, 0.0795, 0.141], ["Mg", "8f", 0.085, 0.3761, 0.4508], ["Ga", "4e", 0, 0.7113, 0.25]], "relaxed_in": "r²SCAN", "before_relaxation": {"source": "a calculated one from the Alexandria database", "space_group": "C2/c", "cell": {"a": 11.497, "b": 7.194, "c": 8.031, "beta": 109.87}, "sites": [["Sr", "8f", 0.1665, 0.0831, 0.1415], ["Mg", "8f", 0.0888, 0.3768, 0.4531], ["Ga", "4e", 0, 0.7125, 0.25]]}}, "notes_on_the_results": {"notes": ["No lower state came from starting with parallel or opposed spins. The relaxation ended with a net 0.23 μB in its cell of 10 atoms, which counts as only a trace, so the final run had no spin."]}, "run_times": {"relaxation_and_ground_state": ["The learned potential PET-MAD, first guess at the structure, which DFT may not use (10 atoms): 16 s on 4 vCPUs (AMD EPYC).", "r²SCAN single point, 3 runs (10 atoms): from 9 s (135 k-points, light settings) to 23 s (30 k-points, spin-polarised) on 4 vCPUs (AMD EPYC), summing to 42 s.", "r²SCAN single point, 8 runs: from 10 s (10 atoms, 300 k-points) to 25 s (10 atoms, 135 k-points, spin-polarised, light settings) on 16 vCPUs (AMD EPYC), summing to 2.2 min.", "r²SCAN relaxation (10 atoms, 144 k-points, spin-polarised, 6 steps): 42 s on 16 vCPUs (AMD EPYC).", "r²SCAN single point with band energies (10 atoms, 144 k-points, bands at 207 k-points): 12 s on 16 vCPUs (AMD EPYC).", "Together these used 53 vCPU-minutes."]}}